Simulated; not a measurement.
{"property": "adsorption energy", "adsorbate": "AlEt3", "adsorbate_name": "triethylaluminium", "adsorbate_formula": "C6H15Al", "surface": "bare Mo(110)", "series": ["Adsorption of compounds of Al on bare Mo(110), changing the ligands", "Adsorption of AlEt3 on the close-packed faces of bare metals, changing the metal", "Adsorption of AlEt3 on the metals, nitrides and oxides that meet in selective deposition, changing the surface"], "definition": "The energy of the slab with one adsorbate, less those of the relaxed clean slab and the free adsorbate, so that a negative one means binding. It has no zero-point, thermal or spin–orbit term.", "method": "Plane-wave PAW DFT, with a dipole correction and Gaussian smearing of 0.2 eV, extrapolated to none. r²SCAN+rVV10 relaxed the slabs at a cutoff of 570 eV with a Γ-centred 3×3 mesh. rev-vdW-DF2 and vdW-DF2 each relaxed the lowest structure and its references again, with no search of its own (so a looser form may be lower in it) and with the slab scaled to its own lattice, at 510 eV (570 for vdW-DF2). The free adsorbate is in a box, at Γ with 0.01 eV of smearing, relaxed from a conformer that the learned potential OrbMol chose. The DFT code's cutoffs are the middle of a smooth edge, and its single points have its search for lower electronic states. The slab's runs have no spin.", "slab": "The slab was cut from the bulk crystal, with 4 atomic layers. The lowest 2 are held at the bulk's places. Its cell has 64 Mo, and one adsorbate on one side, which is 0.89 per nm².", "search": "The learned potential PET-MAD with D3 and another learned potential proposed poses from 240 starts and 48 further moves. DFT took a few steps in 13 trials, and went on to relax 6. The search was for the whole molecule, and didn't look for its reactions, whose products may lie much lower. Starts were put in contact, so a barrier may lie between the gas and a structure here.", "known_errors": "Against 16 measured energies of NH₃ and small organic molecules on Cu, Ag, Au and Pt, r²SCAN+rVV10 failed our check. It missed them by 0.22 eV on average (31% of their mean), always binding too strongly, and changes between like cases by 0.22 eV (42%). The other methods' errors in the energies were 11% in rev-vdW-DF2, 34% in vdW-DF2 and 55% in RPBE (4 cases). None of those adsorbates had Al. Against the RPA on its own structures, on Cu, Ru, Mo and TiN, r²SCAN+rVV10 bound molecules more strongly by 0.42 eV on average (44%, in 38 cases), and atoms and radicals by 0.45 eV (12%, in 17). rev-vdW-DF2 did so by 21% and 13%. In 70 random cases, two searches that were at least as thorough as this one differed by over 0.05 eV in five (by up to 1.2 eV, or about 50%), and in a sixth only one of them found a minimum with the molecule whole. So a lower structure is missed in a few per cent or more. In 25 cases, 1.3 to 2 times the area moved the energy by 0.02 eV on average (1%), and 0.19 at most. On ten metallic faces two more held layers moved CO's and O's energies by 0.06 eV on average (2%), and by 0.13 at most.", "notes": ["The energies count from a single molecule, but its vapour can be largely dimers or larger clusters, from which it would bind less strongly."], "adsorption_energy_eV": {"r²SCAN+rVV10": -2.61, "rev-vdW-DF2": -2.27, "vdW-DF2": -1.12}, "agreement": "The 3 functionals agree on the sign. They span 1.49 eV, or 57% of r²SCAN+rVV10's value.", "lower_product_from_another_start": {"about": "So in r²SCAN+rVV10 the whole adsorbate is at best metastable. The barrier to this wasn't calculated and may be high, and other products may lie lower.", "binding": "It is split into C4H10Al (bonded to the surface's Mo) and C2H5 (bonded to the surface's Mo). Within the adsorbate 1 Al–C bond opened.", "energy_from_the_same_zero_eV": {"r²SCAN+rVV10": -3.12, "rev-vdW-DF2": -2.77, "vdW-DF2": -1.23}}, "log10_of_the_desorption_rate_per_s": {"about": "Only an estimate, which takes the binding energy for the barrier. Its prefactor of 1e16 per second is assumed, and could be off by two or three powers of ten. Each 0.1 eV of error in the energy is about another, and r²SCAN+rVV10 mostly binds too strongly, so the true rate is probably higher, and may lie outside the range. A reaction may come first.", "150 °C": {"r²SCAN+rVV10": -15, "range_over_the_functionals": [-15, 3]}, "300 °C": {"r²SCAN+rVV10": -7, "range_over_the_functionals": [-7, 6]}}, "in_r²SCAN+rVV10": {"geometry": {"about": "A bond here is a distance within 0.4 Å of the sum of two covalent radii, or 0.3 Å with H.", "binding": "Its Al is bonded to 3 Mo of the surface; 3 of its H are each bonded to 1 Mo of the surface; 3 of its C are each bonded to 1 Mo of the surface.", "bonds_to_the_surface": {"adsorbate Al (which had bonds to 3 C) to surface Mo": {"ang": [2.69, 2.73, 2.74], "bond_index_ICOBI": [0.27, 0.27, 0.27]}, "adsorbate H (which had bonds to 1 C) to surface Mo": {"ang": [2.08, 2.11, 2.14], "bond_index_ICOBI": [0.08, 0.07, 0.07]}, "adsorbate C (which had bonds to 1 C, 2 H and 1 Al) to surface Mo": {"ang": [2.57, 2.61, 2.66], "bond_index_ICOBI": [0.18, 0.17, 0.15]}}, "height_of_its_lowest_Al_over_the_outermost_Mo_ang": 2.21, "its_most_changed_bonds_free_and_adsorbed_ang": {"Al–C": [[1.963, 2.025], [1.963, 2.018], [1.963, 2.009]], "C–H": [[1.098, 1.142], [1.099, 1.136], [1.098, 1.133], [1.092, 1.098]]}, "angles_free_and_adsorbed_deg": {"at its bonded Al": [[119.9, 120.0, 120.1], [112.5, 114.7, 116.8]]}, "largest_move_in_the_slab_but_for_H_ang": {"Mo": 0.11}, "shortest_distance_to_its_periodic_images_ang": 5.02}, "parts_of_the_energy_eV": {"straining_the_slab": 0.21, "straining_the_adsorbate": 0.62, "between_its_periodic_images_without_the_slab": -0.01, "joining_the_two_in_those_shapes": -3.43}, "rVV10's_term_within_the_whole_eV": -0.81, "bader_charges_e": {"warning": "Some basins in these runs were ill defined or lay off the nuclei, so these charges are less sure than usual.", "net_on_the_adsorbate's_atoms": -0.15, "at_its_closest_bonds_before_and_after": {"adsorbate Al (which had bonds to 3 C)": [2.32, 2.22], "adsorbate H (which had bonds to 1 C)": [-0.03, -0.09], "adsorbate C (which had bonds to 1 C, 2 H and 1 Al)": [-0.7, -0.7], "surface Mo": [-0.07, -0.1]}}, "dipole_of_the_free_adsorbate_debye": 0.01, "work_function_clean_and_covered_eV": [4.74, 3.88], "d_band_centre_of_the_clean_site_from_the_fermi_level_eV": {"Mo": -0.22}, "other_relaxed_structures": [{"binding": "Its Al is bonded to 3 Mo of the surface; 2 of its C are each bonded to 1 Mo of the surface; 1 of its H is bonded to 1 Mo of the surface.", "closest_bonds": ["adsorbate Al (which had bonds to 3 C) to surface Mo, 2.63 Å", "adsorbate Al (which had bonds to 3 C) to surface Mo, 2.69 Å"], "energy_from_the_same_zero_eV": -2.56}], "structure": {"about": "In Å, from the slab's nearest atom, with z along the outward normal.", "cell_ang": [[10.891, 0.0, 0.0], [-3.63, 10.268, 0.0], [0.0, 0.0, 28.0]], "adsorbate": ["Al 1.34 -0.98 2.12", "C 0.12 1.48 3.34", "C -0.24 0.22 2.55", "H -0.75 2.13 3.49", "H 0.52 1.22 4.32", "H 0.88 2.07 2.82", "H -0.98 0.56 1.75", "H -0.90 -0.44 3.13", "C 4.01 -1.25 3.34", "C 3.12 -0.22 2.64", "H 4.16 -2.15 2.72", "H 5.01 -0.86 3.57", "H 3.56 -1.59 4.28", "H 2.91 0.63 3.30", "H 3.78 0.30 1.88", "C -0.30 -3.17 3.36", "C 1.00 -2.91 2.59", "H -0.31 -2.64 4.32", "H -1.18 -2.83 2.80", "H -0.45 -4.23 3.57", "H 1.07 -3.73 1.81", "H 1.88 -3.17 3.19"], "nearest_atoms_of_the_slab": ["Mo 0.00 0.00 0.00", "Mo 0.92 -2.64 0.00", "Mo 2.79 -0.01 0.01", "Mo 1.86 -5.20 -0.11", "Mo -2.72 -0.03 -0.11", "Mo 5.51 -0.03 -0.12", "Mo -0.89 2.57 -0.12", "Mo 3.69 -2.62 -0.12", "Mo -1.80 -2.62 -0.10", "Mo 4.58 2.55 -0.10", "Mo -0.89 -5.18 -0.12", "Mo 1.86 2.56 -0.10", "Mo 6.39 -2.61 -0.09", "Mo -3.60 2.54 -0.09"]}}, "as_the_other_functionals_relaxed_it": {"rev-vdW-DF2": {"lattice_longer_by_percent": 0.1, "bond_from_its_Al_to_Mo_ang": 2.7}, "vdW-DF2": {"lattice_longer_by_percent": 2.7, "binding": "Its Al is bonded to 3 Mo of the surface, in a hollow with no atom of the next layer beneath it.", "bond_from_its_Al_to_Mo_ang": 2.84}}, "orbital_levels_from_the_vacuum_eV": {"about": "An empty level within 1.2 eV of the vacuum is left out.", "r²SCAN+rVV10": {"free_adsorbate": {"highest_filled": -5.91}}}, "runs_below": "They are those on the slab with its adsorbate, and any that ran out of memory. The references' had like inputs, and are left out with their warnings. The first steps were stopped after six on purpose, which the DFT code can call a failure.", "run_times": ["relaxations with a learned potential, and not DFT (86 atoms): 31 s on one shared H100.", "search for poses with the learned potential PET-MAD-S 1.6.0 and D3 (86 atoms): 1,293 s on 16 vCPUs (AMD EPYC).", "r²SCAN+rVV10 first steps from several poses in the DFT code, 4 runs (86 atoms): 1,144 to 3,153 s each on 8 vCPUs (AMD EPYC).", "r²SCAN+rVV10 relaxation, 6 runs (86 atoms): 233 to 2,311 s each on 8 vCPUs (AMD EPYC).", "run in the DFT code that needed more memory, 2 runs: 310 to 685 s each on 8 vCPUs (AMD EPYC).", "r²SCAN+rVV10 single point (86 atoms): 590 s on 16 vCPUs (AMD EPYC).", "r²SCAN+rVV10 single point, 2 runs (86 atoms): 549 to 842 s each on 8 vCPUs (AMD EPYC).", "rev-vdW-DF2 relaxation, 2 runs (86 atoms): 967 to 1,125 s each on 8 vCPUs (AMD EPYC).", "rev-vdW-DF2 single point, 2 runs (86 atoms): 152 to 161 s each on 8 vCPUs (AMD EPYC).", "vdW-DF2 relaxation, 2 runs (86 atoms): 1,210 to 2,375 s each on 8 vCPUs (AMD EPYC).", "vdW-DF2 single point, 2 runs (86 atoms): 86 to 91 s each on 16 vCPUs (AMD EPYC)."]}